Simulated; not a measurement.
{"formula": "SrGa12O19", "space_group": "P6_3/mmc", "property": "dielectric response", "method": {"name": "r²SCAN perturbation theory, at 0 K", "program": "dft", "known_error": "In our tests against measurements, in r²SCAN, electronic permittivities of main-group and closed-shell compounds were typically 4% too high (65 crystals)."}, "notes": ["The indices and the reflectance, at normal incidence, hold well below the gap and above the vibrations, and the polarisability is by Clausius and Mossotti's relation. A single permittivity is a mean over directions, and the single index and the reflectance follow from the mean electronic permittivity. The principal indices are listed lowest first, and the birefringence is their spread.", "Tensors have x along a and y in the plane of a and b, and a Born tensor is that of the atom at its site's listed position, with a row for each direction of the field. An element's sites are numbered in the structure's order.", "The listed frequencies are harmonic, at Γ and transverse, with each degenerate set given once, and a negative one is imaginary. Stability away from Γ wasn't calculated.", "The remaining notes are on the crystal's structure and ground state.", "The gap in r²SCAN is typically 20 to 30% too narrow, by our tests."], "values": {"static_permittivity": null, "electronic_permittivity": 3.88, "ionic_permittivity": null, "refractive_index": 1.97, "principal_refractive_indices": [1.957, 1.976, 1.976], "birefringence": 0.019, "reflectance_below_the_gap": 0.107, "electronic_polarisability_Å3_per_formula_unit": 38.8, "static_permittivity_tensor": null, "electronic_permittivity_tensor": [[3.9, 0, 0], [0, 3.9, 0], [0, 0, 3.83]], "born_charges_e": [{"site": "Sr", "mean": 2.62, "tensor": [[2.5, 0, 0], [0, 2.5, 0], [0, 0, 2.87]]}, {"site": "Ga1", "mean": 3.14, "tensor": [[3.14, 0, 0], [0, 3.14, 0], [0, 0, 3.15]]}, {"site": "Ga2", "mean": 3.18, "tensor": [[2.96, 0, 0], [0, 2.96, 0], [0, 0, 3.62]]}, {"site": "Ga3", "mean": 3.01, "tensor": [[3.05, 0, 0], [0, 3.05, 0], [0, 0, 2.92]]}, {"site": "Ga4", "mean": 3.49, "tensor": [[3.43, 0, 0], [0, 3.43, 0], [0, 0, 3.61]]}, {"site": "Ga5", "mean": 3.12, "tensor": [[3.17, 0, 0], [0, 3.35, 0.06], [0, 0.11, 2.85]]}, {"site": "O1", "mean": -2.14, "tensor": [[-2.04, 0, 0], [0, -2.04, 0], [0, 0, -2.34]]}, {"site": "O2", "mean": -2.16, "tensor": [[-1.92, 0, 0], [0, -1.92, 0], [0, 0, -2.66]]}, {"site": "O3", "mean": -2.22, "tensor": [[-1.69, 0, 0], [0, -2.93, 0], [0, 0, -2.04]]}, {"site": "O4", "mean": -2.15, "tensor": [[-1.91, 0, 0], [0, -2.56, 0.18], [0, 0.22, -1.98]]}, {"site": "O5", "mean": -2.08, "tensor": [[-2.07, 0, 0], [0, -2.21, -0.42], [0, -0.48, -1.97]]}], "infrared_active_frequencies_cm-1": [-45, 83, 117, 122, 162, 163, 195, 207, 217, 234, 292, 295, 303, 323, 336, 354, 364, 437, 442, 487, 506, 515, 555, 583, 589, 629, 632, 667, 715, 748], "permittivity_that_each_adds": null, "other_optical_frequencies_cm-1": [12, 45, 53, 84, 89, 93, 98, 99, 110, 124, 125, 128, 145, 154, 158, 162, 162, 162, 166, 181, 181, 184, 200, 206, 207, 207, 209, 218, 240, 250, 251, 255, 279, 288, 288, 289, 290, 290, 301, 303, 309, 318, 320, 327, 333, 337, 337, 339, 348, 360, 392, 395, 420, 422, 423, 426, 427, 447, 474, 476, 484, 488, 494, 495, 502, 502, 505, 540, 553, 553, 553, 554, 554, 557, 560, 580, 581, 586, 586, 604, 606, 629, 662, 662, 667, 669, 669, 705, 716, 730, 730, 739, 740, 753, 771, 771], "highest_polar_longitudinal_frequency_cm-1": 752}, "structure": {"cell": {"a": 5.799, "c": 22.78}, "sites": [["Sr", "2c", "1/3", "2/3", 0.25], ["Ga", "2a", 0, 0, 0], ["Ga", "2b", 0, 0, 0.25], ["Ga", "4f", "1/3", "2/3", 0.5273], ["Ga", "4f", "1/3", "2/3", 0.69], ["Ga", "12k", 0.1681, 0.3362, 0.1095], ["O", "4e", 0, 0, 0.1501], ["O", "4f", "1/3", "2/3", 0.0553], ["O", "6h", 0.8177, 0.6354, 0.25], ["O", "12k", 0.1554, 0.3108, 0.5526], ["O", "12k", 0.4955, 0.991, 0.1502]], "relaxed_in": "r²SCAN", "starting_structure": "a calculated one from the Materials Cloud three-dimensional crystals database, as copied in the data set Massive Atomic Diversity"}, "ground_state": {"method": "r²SCAN", "program": "dft", "energy_above_hull_meV_per_atom": 0, "magnetic_order": "none"}, "notes_on_the_results": {"notes": ["The static permittivity is too unsure to count as a result. A vibration at Γ is imaginary, at 45i cm⁻¹, so in r²SCAN the crystal would distort, unless zero-point motion or heat holds it. The ions' response holds only at a minimum. Moving the atoms along the vibration at 45i cm⁻¹ would lower the space group to P6_3mc. From the electrons and the real vibrations alone, the static permittivity would be 14.2 in the plane of a and b and 14.9 along c, with a mean of 14.4.", "The lowest optical vibration's kinetic energy is 89% Ga, and the highest one's 98% O.", "By site, the lowest vibration's kinetic energy is 87% Ga2.", "The structure's symmetry forbids piezoelectricity."]}, "run_times": {"this_property": ["r²SCAN DFPT Γ-point phonons, permittivity and Born charges with their ground state (64 atoms, 50 k-points, 72-point k-mesh for the field's response in a reduced basis): 75 min on 32 vCPUs (AMD EPYC)."]}}